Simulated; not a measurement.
{"formula": "NiPu2ZrS5", "space_group": "Cmc2_1", "property": "orbital make-up of the electronic states", "method": {"name": "r²SCAN, with Löwdin's projections of the states", "program": "our DFT code", "known_error": "In our tests on 61 crystals, our DFT code and VASP agreed within 0.05 eV on a centre and 1 point on a share nine times in ten, but another choice of orbitals often changes a share by 10 to 60% of itself, and typically moves a centre by 0.1 eV, or by 0.3 for an early metal's d and 0.7 for a metal's p."}, "notes": ["Our DFT code projects the states on free atoms' orbitals, made orthogonal by Löwdin's method, and our own script averages over energy, so counts and shares are approximate.", "A shell's centre is the mean energy of the middle 80% of its filled states, over all its element's atoms, and its marks are the means around their 10% and 90% points. Its count includes its share of the bonds, so a formally empty shell has one too.", "Energies are from the Fermi level, and states are counted down to −12 eV, or −17 for Pu 6d, Zr 4d and S 3p. A shell may have gaps between its marks, so its centre is a mean and needn't be a level. Weight in a distant band can pull a mark far out, and the centre too.", "In reality the 5f states of Pu are much changed by spin–orbit coupling and by correlation, which are left out, so their figures are only a rough guide.", "Densities of states are of both spins, and are converged to about 5%, except beside narrow peaks and in dips. Those at the Fermi level are averaged over about 0.1 eV, so beside a steep edge they take in its tail.", "The rest of the states lies in shells that aren't named, such as most elements' outer s, or in no orbital, as between the atoms. Most metals' empty p shells aren't projected on, so their neighbours' counts and shares take in part of that weight.", "The d shell of Pu is wide enough to take in part of the neighbours' states, so its weight in the filled states and at the Fermi level can be too high.", "The remaining notes are on the crystal's structure and ground state.", "A partly filled 5f shell has several states in r²SCAN, and a calculation can end in one that is up to 0.1 eV per atom above the lowest, with another gap and another ranking of the magnetic orders. In our tests, r²SCAN's volumes for metals with moments on plutonium ran from 6% too small to 10% too large.", "The ground state's moments on plutonium are the spins alone, without the orbital moments that spin–orbit coupling brings. The real moments on plutonium, and their order, may be quite different, and in many such metals they vanish.", "DFT can miss strong correlation in the 5f bands of plutonium, so the real states at the Fermi level may be quite different.", "r²SCAN can give a metal moments that are too large, or that the real one lacks, and can choose the wrong order."], "caution": "The crystal's structure or ground state is in some doubt; see the notes after the results.", "structure": {"cell": {"a": 3.737, "b": 16.276, "c": 11.587}, "sites": [["Ni", "4a", 0, 0.0632, 0], ["Pu", "4a", 0, 0.3791, 0.2771], ["Pu", "4a", 0, 0.3934, 0.9254], ["Zr", "4a", 0, 0.3242, 0.5992], ["S", "4a", 0, 0.0001, 0.8324], ["S", "4a", 0, 0.1606, 0.5984], ["S", "4a", 0, 0.193, 0.9442], ["S", "4a", 0, 0.1943, 0.2581], ["S", "4a", 0, 0.4775, 0.597]], "relaxed_in": "r²SCAN", "starting_structure": "a calculated one from the Alexandria database"}, "values": {"filled_shells": {"Ni 3d": {"electrons_per_atom": 8.8, "centre_eV": -1.87, "lower_mark_eV": -4.3, "upper_mark_eV": -0.6}, "Pu 6d": {"electrons_per_atom": 2.1, "centre_eV": null, "lower_mark_eV": null, "upper_mark_eV": -1.4}, "Pu 5f": {"electrons_per_atom": 5.4, "centre_eV": -1.03, "lower_mark_eV": -2.4, "upper_mark_eV": -0.3}, "Zr 4d": {"electrons_per_atom": 2.8, "centre_eV": null, "lower_mark_eV": null, "upper_mark_eV": -0.8}, "S 3p": {"electrons_per_atom": 4.5, "centre_eV": -4.0, "lower_mark_eV": -5.7, "upper_mark_eV": -1.9}}, "states_at_the_fermi_level_per_eV_per_atom": 0.093, "mean_states_per_eV_per_atom_in_ranges_from_the_fermi_level": {"−1.5 to 0 eV": 1.15, "−0.3 to 0 eV": 0.58, "0 to 0.3 eV": 0.12, "0 to 1.5 eV": 0.51}, "shares_at_the_fermi_level_percent": {"Pu 5f": 39, "Ni 3d": 26, "S 3p": 20, "Zr 4d": 7, "Pu 6d": 6, "the rest": 2}, "states_at_the_fermi_level_per_eV_per_atom_of_its_element": {"Ni 3d": 0.22, "Pu 6d": 0.027, "Pu 5f": 0.16, "Zr 4d": 0.055, "S 3p": 0.033}}, "ground_state": {"method": "r²SCAN", "program": "our DFT code", "energy_above_hull_meV_per_atom": 2, "magnetic_order": "antiferromagnetic", "kind_of_order_is_decided_in_this_method": false}, "notes_on_the_results": {"notes": ["Part of Pu 6d lies far down, among the s bands, which pull its lower mark down to −13.6 eV, and can pull its centre too, which comes out at −5.65 eV, so neither is given as a value.", "Part of Zr 4d lies far down, among the s bands, which pull its lower mark down to −9.8 eV, and can pull its centre too, which comes out at −3.73 eV, so neither is given as a value.", "Within 1.5 eV of the Fermi level the density of states, per eV and atom and averaged over about 0.1 eV, is highest (1.71) at −1.30 eV. It stays above half of that from −1.78 to −0.58 eV, which reaches beyond those 1.5 eV. Within 1.5 eV of the Fermi level it is lowest (0.093) at +0.05 eV.", "The remaining notes are on the crystal's structure and ground state.", "The magnetic order is undecided, since the lowest states are too close to rank with confidence.", "The ground state's bands, in r²SCAN, touch or overlap only slightly, and that functional can close a real gap.", "Spin–orbit coupling takes the ground state's density of states at the Fermi level from 0.09 to 0.20 per eV per atom."]}, "run_times": {"this_property": ["Our DFT code, r²SCAN single point with density of states (18 atoms, 300 k-points, 1,944-point k-mesh for the density of states, spin-polarised): 8.0 min on 16 vCPUs (AMD EPYC)."]}}